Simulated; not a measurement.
{"formula": "PrNi", "space_group": "Cmcm", "property": "relaxed structure and ground state", "method": {"name": "r²SCAN", "program": "VASP 6.6.1", "in_general": "The crystal is relaxed with density functional theory in VASP, a plane-wave PAW code, using r²SCAN, a meta-GGA functional, with spin. DFT starts from a learned potential's guess (PET-MAD or PET-OMat) where that lies near the starting structure, and from the starting structure too where the guess goes far. A few collinear magnetic orders are tried wherever a moment survives, and the relaxation keeps the starting symmetry unless such an order lowers it. All this is at 0 K, for perfectly ordered crystals, without zero-point energy, spin–orbit coupling, a Hubbard U or long-range dispersion forces. VASP gives the energies, forces and stresses, and our own optimiser moves the atoms and the cell, with the stress corrected for the finite cutoff.", "caveats": ["Holding 4f in the core leaves false steps in formation energy. Beyond La's own error against measurement, our sesquioxides in plain r²SCAN are bound too weakly by 0.4 eV for each Pr, 0.2 for Nd and 0.1 for Sm, Gd or Lu, and too strongly by 0.1 for Tb to Er and 0.25 for Tm.", "The steps are smaller in halides and alloys. The energy above competing phases mostly cancels these steps. A frozen 4f shell overstates the lanthanides' contraction. In our r²SCAN tests against measured cells, insulators' volumes were typically 2% too large with Pr or Nd and 1 to 2% too small with Dy to Tm, against 0.5% too large with Y, La or Lu.", "Our PAW files hold the 4f electrons of Pr in the core, as those of a trivalent ion, so its 4f moments and levels are left out unless a method treats that shell by name."]}, "notes": ["Pr is calculated as trivalent, with its 4f electrons held in the core, so their moment and levels are left out.", "Holding 4f in the core leaves false steps in formation energy. Beyond La's own error against measurement, our sesquioxides in plain r²SCAN are bound too weakly by 0.4 eV for each Pr, 0.2 for Nd and 0.1 for Sm, Gd or Lu, and too strongly by 0.1 for Tb to Er and 0.25 for Tm. The steps are smaller in halides and alloys. The energy above competing phases mostly cancels these steps. A frozen 4f shell overstates the lanthanides' contraction. In our r²SCAN tests against measured cells, insulators' volumes were typically 2% too large with Pr or Nd and 1 to 2% too small with Dy to Tm, against 0.5% too large with Y, La or Lu."], "values": {"volume_Å3_per_atom": 22.17, "density_g_per_cm3": 7.47, "formation_energy_eV_per_atom": -0.238, "band_gap_eV": 0.0, "magnetic_order_without_4f_moments": "none"}, "structure": {"cell": {"a": 3.848, "b": 10.688, "c": 4.313}, "sites": [["Pr", "4c", 0, 0.1367, 0.25], ["Ni", "4c", 0, 0.432, 0.25]], "relaxed_in": "r²SCAN", "starting_structure": "a measured one from the Crystallography Open Database", "before_relaxation": {"space_group": "Cmcm", "cell": {"a": 3.831, "b": 10.543, "c": 4.369}, "sites": [["Pr", "4c", 0, 0.1382, 0.25], ["Ni", "4c", 0, 0.4276, 0.25]]}}, "measured": ["Measured at an unlisted temperature: a = 3.831 Å, b = 10.543 Å and c = 4.369 Å (Physical Review B 68, 134452, 2003; COD 1534001). The relaxed volume is 0.5% larger. In the measured cell, the relaxed fractional coordinates put every atom within 0.05 Å of its measured place."], "notes_on_the_results": {"notes": ["Relaxed PrNi: space group Cmcm, 4 atoms in the primitive cell, 22.17 Å³ per atom, 7.47 g/cm³", "Neighbours: Pr has 7 Ni (2 at 2.91, 4 at 2.98 and 1 at 3.16 Å) and 8 Pr (2 at 3.63, 4 at 3.77 and 2 at 3.85 Å). Ni has 2 Ni at 2.60 Å (112° apart) and 7 Pr (2 at 2.91, 4 at 2.98 and 1 at 3.16 Å).", "Formation energy: −0.238 eV per atom, from double hcp Pr (space group P6_3/mmc) and ferromagnetic fcc Ni (space group Fm-3m).", "Magnetism: no moments. No lower state came from starting with parallel or opposed spins. Pr's 4f moment is left out, since its 4f electrons are held in the core.", "Band gap (r²SCAN): none, so it is a metal. The density of states at the Fermi level, averaged over about 0.1 eV, is 0.77 per eV per atom."]}, "run_times": {"this_calculation": ["VASP, r²SCAN single point, 9 runs (light settings): from 83 s (4 atoms, 75 k-points, spin-polarised) to 12 min (8 atoms, 144 k-points, spin-polarised) on 4 vCPUs (AMD EPYC), summing to 43 min.", "VASP, r²SCAN single point, 2 runs (8 atoms, 144 k-points, spin-polarised, light settings): 4.7 to 6.3 min each on 16 vCPUs.", "The learned potential PET-OMat, finite-difference Hessian to precondition DFT's relaxation, 2 runs (4 atoms): 9 to 10 s each on 4 vCPUs (AMD EPYC).", "VASP, r²SCAN relaxation, 2 runs (4 atoms, 5 steps): 6.0 min (216 k-points) and 14 min (1,200 k-points) on 16 vCPUs.", "VASP, r²SCAN single point with band energies (4 atoms, 480 k-points, bands at 238 k-points): 3.3 min on 16 vCPUs (AMD EPYC).", "Together these used 12 vCPU-hours."]}}